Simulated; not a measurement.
{"formula": "CdP2", "space_group": "P4_32_12", "property": "point defect", "of": {"defect": "Se on P's site", "site": ["P", "8b", 0.0202, 0.0231, 0.626]}, "method": {"name": "r²SCAN supercell at one k-point, searched from several starting structures in PBEsol, corrected for its size, and set against HSE06's band edges", "program": "VASP 6.6.1, with our DFT code for the band edges and the permittivity, and pydefect 0.10.1 for the correction", "known_error": "Twenty donors' levels were 0.15 eV from measured ones on average, but the seven deeper than 0.1 eV were 0.4 off and the worst 1.4; formation energies were 0.5 eV off for Schottky and Frenkel pairs, nearly all in halides, and a like calculation of neutral oxygen vacancies was 0.8 eV off."}, "notes": ["Charges from +1 to −1 were calculated, in a supercell of 96 atoms whose images lie 10.6 Å apart. There, at one mean-value k-point, away from Γ, VASP relaxed eleven defect structures with PBEsol, and then, with r²SCAN, the best at each charge that the defect held. A relaxation stops, often at its first step in the second functional, once it is predicted to gain under 4 meV more in the first or 8 meV in the second, and that gain is counted. One that runs out of steps may have up to 50 meV left. The size correction (after Kumagai and Oba) uses a static permittivity of 10.4 to 10.8 by axis. Of two sites it is on the one that is lowest at a charge of +1, by 0.09 eV in PBEsol. Its other charges were started only there, and on another site its levels may differ.", "Only the nearest neighbours are listed, so longer bonds may be left out.", "The remaining notes are on the crystal's structure and ground state.", "The gap in r²SCAN is typically 20 to 30% too narrow, by our tests."], "structure": {"cell": {"a": 5.317, "c": 19.838}, "sites": [["Cd", "8b", 0.1264, 0.3477, 0.2016], ["P", "8b", 0.0202, 0.0231, 0.626], ["P", "8b", 0.1925, 0.7147, 0.4348]], "relaxed_in": "r²SCAN", "starting_structure": "a calculated one from the Materials Project"}, "values": {"host_band_gap_eV": 2.14, "stable_charges": [1, -1], "further_charges_may_be_stable": true, "transition_levels": [{"charges": "+1/-1", "above_valence_band_eV": 1.57, "below_conduction_band_eV": 0.57}], "formation_energy_with_fermi_level_at_valence_band_top_eV": {"+1": 0.4, "0": 1.98, "-1": 3.54}, "formation_energy_with_fermi_level_in_mid_gap_eV": 1.47, "growth_for_these_energies": {"favours_the_defect": "most", "chemical_potentials_from_elements_at_0_K_eV": {"Se": -1.02, "P": -0.05}, "in_equilibrium_with": ["solid CdP₄ from the Materials Project", "solid CdSe from the Materials Project"]}, "capture_of_a_carrier": {"charge_before": -1, "captures": "hole", "zero_phonon_line_eV": 1.57, "relaxation_energy_eV": 0.57, "mean_phonon_energy_meV": 13, "huang_rhys_factor": 45.3, "classical_barrier_to_nonradiative_capture_eV": 0.44, "emission_peak_if_radiative_eV": 1.0, "emission_width_at_300_K_eV": 0.41}}, "ground_state": {"method": "r²SCAN", "program": "our DFT code", "energy_above_hull_meV_per_atom": 0, "magnetic_order": "none"}, "notes_on_the_results": {"notes": ["Aligned by the mean electrostatic potential, HSE06's valence-band top lies 0.28 eV below r²SCAN's, and its conduction-band bottom 0.20 eV above r²SCAN's, whose gap is 1.67 eV with the supercell's settings. Unless it is said below, a deep level stays put while those edges move, so its depth changes by that edge's shift.", "The level (+1/−1) takes more than one electron at once, but there the charge 0 lies 0.00 eV higher, so near that a negative U isn't shown.", "At a charge of +1, it has 2 P at 2.28 to 2.36 Å, where P had 2 P at 2.17 to 2.22 Å and 2 Cd at 2.60 Å (of which 2 Cd are now 2.83 to 2.87 Å away). At a charge of −1, it has 1 P at 2.29 Å and 2 Cd at 2.67 to 2.72 Å, where P had 2 P at 2.17 to 2.22 Å and 2 Cd at 2.60 Å (of which 1 P is now 3.27 Å away), and lies 1.2 Å off the site.", "At a charge of −1 the defect can capture a hole from the valence-band top, which frees 1.57 eV. The atoms then move, by 11.3 amu^½ Å in mass-weighted distance, and give 0.57 eV to phonons, so the emission peaks at 1.00 eV. Of that relaxation, 0.02 eV is the correction for the cell's size, mostly for the ions' polarisation beyond it. The motion and its forces are only those within the cell. By the forces that set off that motion, the phonons' mean energy is 13 meV, and so the Huang–Rhys factor is 45. That makes the band 0.20 eV wide at half its height in the cold, and 0.41 eV at 300 K. The two states' parabolas cross 0.44 eV up, which is the classical barrier to capture without light. Any error in HSE06's gap passes into these energies. This capture is at the level (0/−1), 1.57 eV above the valence-band top and 0.58 eV below the conduction-band bottom. That isn't among the levels above, since the state at a charge of 0 misses being stable by 0.00 eV where it comes nearest. In that state, with one unpaired electron and 69% of the atoms' spin on two P and one Se, it has 2 P at 2.42 Å and 2 Cd at 2.76 Å, where P had 2 P at 2.17 to 2.22 Å and 2 Cd at 2.60 Å. Stiff modes rule the phonons' mean energy, so the Huang–Rhys factor is a lower bound. In our tests in GaN, this method's emission peaks were 0.15 to 0.9 eV too low."]}, "run_times": {"this_property": ["Our DFT code, r²SCAN single point (24 atoms, 18 k-points): 18 s on 4 vCPUs (AMD EPYC).", "Our DFT code, HSE06 single point with band energies (24 atoms, 18 k-points, bands at 4 k-points): 2.9 min on 16 vCPUs (AMD EPYC).", "Our DFT code, r²SCAN single point with band energies (24 atoms, 36 k-points, bands at 4 k-points): 22 s on 4 vCPUs (AMD EPYC).", "Our DFT code, r²SCAN DFPT Γ-point phonons, permittivity and Born charges with their ground state (24 atoms, 32 k-points, further k-points of its own for the field's response): 2.2 min on 16 vCPUs (AMD EPYC).", "pydefect, finite-size charge corrections, 11 runs: 2 to 4 s each on 4 vCPUs (AMD EPYC), summing to 29 s.", "Its runs, timed or not, include those on the perfect crystal, and any on an element, but not those behind its hull of competing phases."]}}